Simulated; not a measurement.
{"formula": "MnFeAl4", "space_group": "P4/mmm", "property": "magnetic ground state among collinear orders", "method": {"name": "r²SCAN", "program": "dft", "known_error": "On metals of V to Ni other than oxides and halides in our tests, it told rightly whether a magnet has a net moment or is an antiferromagnet in 82 of 96, made strong magnets' net moments 14% too large on average, and gave moments to 13 of 22 that have no magnetic order. Its competing phases and elements may have used one too. Put on one zero, their energies agreed within 0.13 meV per atom in nine of ten, but about one magnetic run in fifty ended in another state."}, "notes": ["The moments are spins alone, and a site's is that within a sphere whose radius is about 0.4 of its atom's shortest bond.", "A label such as Al2 counts that element's sites, in the structure's order.", "r²SCAN puts the magnetic metals Cr, Fe and Co too low in energy beside many of their compounds, so one that has been made can seem unstable, most of all where that element is among its competing phases.", "r²SCAN can give a metal moments that are too large, or that the real one lacks, and can choose the wrong order."], "caution": "Some of these results are doubtful; see the notes after them.", "values": {"magnetic_order": "antiferromagnetic", "kind_of_order_is_decided_in_this_method": true, "net_moment_μB_per_formula_unit": 0.0, "site_moments_μB": {"Mn": [2.89, -2.89], "Fe": [0.97, -0.97], "Al2": [0.08, -0.08, 0.05, -0.05]}, "list_of_orders": [{"order": "the ground state's order (spins opposed in none of the Mn–Mn pairs at 3.01 Å, all of the Fe–Fe pairs at 3.01 Å and half of the Fe–Mn pairs at 4.86 Å)", "energy_meV_per_magnetic_atom": -12.1}, {"order": "another order (no moment on Fe)", "energy_meV_per_magnetic_atom": -2.3}, {"order": "parallel spins (0.2 μB on Fe)", "energy_meV_per_magnetic_atom": 0}, {"order": "spins opposed in all of the Mn–Mn pairs at 3.01 Å, all of the Fe–Fe pairs at 3.01 Å and half of the Fe–Mn pairs at 4.86 Å", "energy_meV_per_magnetic_atom": 106}]}, "structure": {"cell": {"a": 3.03, "c": 8.708}, "sites": [["Mn", "1a", 0, 0, 0], ["Fe", "1d", 0.5, 0.5, 0.5], ["Al", "2g", 0, 0, 0.3519], ["Al", "2h", 0.5, 0.5, 0.1649]], "relaxed_in": "r²SCAN", "starting_structure": "a calculated one from the Open Quantum Materials Database"}, "ground_state": {"method": "r²SCAN", "program": "dft", "energy_above_hull_meV_per_atom": 35}, "notes_on_the_results": {"notes": ["By their coarse meshes of k-points, the list's energies can be several meV off.", "Spins are opposed in all of the Fe–Fe pairs at 3.03 Å and in none of the Mn–Mn pairs at 3.03 Å.", "This is the lowest state found from 14 collinear starts. The list's distances and energies, per Mn or Fe atom, are from rougher runs with fewer k-points, on the structure relaxed from parallel spins. With the two compared states relaxed and with the full k-points, this state lies 13.9 meV per Mn or Fe atom below parallel spins. The list leaves out further states, from +56 up."]}}